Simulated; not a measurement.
{"formula": "VCrAs4", "space_group": "Cm", "property": "Bader charges", "method": {"name": "r²SCAN, with Bader's analysis of the density", "program": "our DFT code", "known_error": "In our tests on over 100 crystals, our DFT code's and VASP's mean charges of an element differed by 0.01 e in the median, and by about 0.3 e at most, in perchlorates, where our DFT code's match a calculation with all the electrons."}, "notes": ["Sites are numbered by element in the order of the structure's list, and are given only where an element's atoms differ by 0.05 e or more.", "A Bader charge is not an oxidation state: in a salt it's usually smaller, and in an alloy it also counts how the atoms share the space.", "Our own script averages the atoms' charges, and gives any maximum of the density on a bond between two like atoms of a non-metal or metalloid to those atoms.", "Electrons between the atoms, as in an electride, count as an atom's unless the density has a maximum there.", "The remaining notes are on the crystal's structure and ground state.", "r²SCAN puts the magnetic metals Cr, Fe and Co too low in energy beside many of their compounds, so one that has been made can seem unstable, most of all where that element is among its competing phases.", "A non-collinear magnetic order, of which none was calculated, may be lower.", "r²SCAN can give a metal moments that are too large, or that the real one lacks, and can choose the wrong order."], "caution": "The crystal's structure or ground state is in some doubt; see the notes after the results.", "structure": {"cell": {"a": 8.997, "b": 3.337, "c": 7.46, "beta": 120.05}, "sites": [["V", "2a", 0, 0, 0], ["Cr", "2a", 0.3138, 0, 0.3974], ["As", "2a", 0.0054, 0, 0.6597], ["As", "2a", 0.3017, 0, 0.7314], ["As", "2a", 0.5574, 0, 0.2928], ["As", "2a", 0.7484, 0, 0.0895]], "relaxed_in": "r²SCAN", "starting_structure": "a calculated one from the Open Quantum Materials Database"}, "values": {"mean_charges_e": {"V": 1.13, "Cr": 0.88, "As": -0.5}, "charges_of_unlike_sites_e": {"As1": -0.37, "As2": -0.39, "As3": -0.62, "As4": -0.64}, "mean_basin_volumes_Å3": {"V": 9.8, "Cr": 10.5, "As": 19.2}}, "ground_state": {"method": "r²SCAN", "program": "our DFT code", "energy_above_hull_meV_per_atom": 105, "magnetic_order": "antiferromagnetic"}, "notes_on_the_results": {"notes": ["The remaining notes are on the crystal's structure and ground state.", "In its magnetic order, a distortion shifts atoms by up to 0.08 Å, which is averaged out in the structure that is given."]}, "run_times": {"this_property": ["Our DFT code, r²SCAN single point with Bader charges (24 atoms, 288 k-points, spin-polarised): 7.2 min on 16 vCPUs (AMD EPYC)."]}}